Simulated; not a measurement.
{"formula": "BaMgAgSb2", "space_group": "I-4m2", "property": "Mössbauer parameters", "of": {"nucleus": "121Sb"}, "method": {"name": "r²SCAN+rVV10", "program": "dft", "known_error": "In our tests its isomer shifts missed 16 measured ones by 0.5 mm/s on average, and its quadrupole couplings missed 83 measured ones of various elements, three of them Sb's, by 10% in the median."}, "notes": ["The parameters are for atoms at rest. Velocities are for the γ ray of 37.13 keV. The coupling is eQVzz, for the ground level's tabulated quadrupole moment Q of −543 mb (Stone, IAEA, INDC(NDS)-0833, 2021).", "The isomer shift is against InSb, from the density at the nucleus by a straight line that is fitted to the measured shifts of 16 sites. In our tests that line put InSb itself at +0.47 mm/s, and not at zero. How well it ranks similar crystals hasn't been tested.", "Spin–orbit coupling is left out, which can move the gradients at and beside Sb. In our tests it moved some heavy elements' by next to nothing, and Bi's in Bi₂Se₃ by over half."], "values": {"sites": {"Sb": {"isomer_shift_mm_per_s": 0.11, "quadrupole_coupling_mm_per_s": -9.45, "Vzz_1e21_V_per_m2": 21.6, "asymmetry": 0.53, "Vzz_axis": "along c"}}}, "structure": {"cell": {"a": 4.61, "c": 13.35}, "sites": [["Ba", "2a", 0, 0, 0], ["Mg", "2c", 0, 0.5, 0.25], ["Ag", "2d", 0, 0.5, 0.75], ["Sb", "4e", 0, 0, 0.3762]], "relaxed_in": "r²SCAN+rVV10", "starting_structure": "a calculated one from the Alexandria database"}, "ground_state": {"method": "r²SCAN+rVV10", "program": "dft", "energy_above_hull_meV_per_atom": 73, "magnetic_order": "none"}, "notes_on_the_results": {"notes": ["By Löwdin's projections, Sb's valence shell holds 1.68 s and 4.14 p electrons, of which the p orbital along the axis of Vzz holds 1.24 electrons, and the two across it 1.45 each on average. These counts move charge from anions to cations, so they compare only between sites with like neighbours, and to about 0.03 electron. In our tests such counts followed large changes of a gradient, but not always those of about 10%. In a few test crystals an s electron was worth about −19 mm/s of shift, and a p electron +1."]}, "run_times": {"this_property": ["r²SCAN+rVV10 single point with electric field gradients (5 atoms, 3,087 k-points): 14 s on 16 vCPUs (AMD EPYC).", "r²SCAN+rVV10 single point with electric field gradients (5 atoms, 1,600 k-points): 31 s on 4 vCPUs (AMD EPYC).", "r²SCAN+rVV10 single point (5 atoms, 800 k-points): 27 s on 4 vCPUs (AMD EPYC).", "Together these used 7.6 vCPU-minutes."]}}